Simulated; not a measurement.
{"formula": "CaNiGe2", "space_group": "Cmcm", "property": "surface energy and work function", "of": {"face": "(0 1 0)", "termination": "Ge, with Ca at 1.12 Å beneath it as cut"}, "method": {"name": "r²SCAN on a slab", "program": "our DFT code", "known_error": "In our r²SCAN tests, work functions were 0.2 eV too low on average and up to 0.7 (37 faces of 16 crystals), and five elements' mean surface energies within 21% of measurement; compounds' are untested."}, "notes": ["The surface stress is rough: in our test on one face of a metal, it went from 0.8 to 1.9 N/m with the mesh and the thickness.", "The cut breaks 23.4 Ca–Ge (3.33 Å) and 11.7 Ge–Ge (2.50 Å) bonds per nm², for the two new faces together.", "The slab is bare and stoichiometric. A learned potential (PET-OMat) chose its cut and starting positions, from which r²SCAN relaxed it. A reconstruction may have been missed, and no other thickness was tried."], "caution": "The crystal's structure or ground state is in some doubt; see the notes after the results.", "values": {"surface_energy_J_per_m2": 1.35, "work_function_eV": 4.25, "tensile_surface_stress_averaged_over_directions_N_per_m": -1.9, "outer_atoms_move_out_from_slab_middle_A": {"Ge": -0.24}}, "structure": {"cell": {"a": 4.211, "b": 17.066, "c": 4.054}, "sites": [["Ca", "4c", 0, 0.1083, 0.25], ["Ni", "4c", 0, 0.3211, 0.25], ["Ge", "4c", 0, 0.457, 0.25], ["Ge", "4c", 0, 0.7505, 0.25]], "relaxed_in": "r²SCAN", "starting_structure": "a calculated one from the Materials Project", "slab": {"atoms": 32, "thickness_A": 17.1, "surface_cell": {"a": 5.84, "b": 5.84, "gamma": 87.8}}}, "ground_state": {"method": "r²SCAN", "program": "our DFT code", "energy_above_hull_meV_per_atom": 0, "magnetic_order": "none"}, "repeats": [{"of": "a slab", "report": ["VASP repeated this slab, with its atoms where our DFT code left them. Its figures, with our DFT code's in brackets, are: surface energy 1.35 J/m² (1.35 J/m²); surface stress -1.9 N/m (-1.9 N/m); work function 4.25 eV (4.25 eV).", "Its runs were for 2 slabs together."]}], "notes_on_the_results": {"notes": ["Relaxing forms new Ge–Ge bonds of 2.50 Å in place of severed ones, and doubles the face's cell.", "The remaining notes are on the crystal's structure and ground state.", "Learned potentials relaxed some other structures of this formula and put them higher, and DFT didn't calculate them, so one may still be lower."]}, "run_times": {"this_property": ["The learned potential PET-OMat, first guess at the structure, which DFT may not use (8 atoms): 16 s on 4 vCPUs (AMD EPYC).", "The learned potential PET-OMat, screening and relaxations of candidate slabs, 3 runs (at most 112 atoms): from 27 s (1 face) to 3.2 min (14 faces) on 16 vCPUs, summing to 4.2 min.", "Our DFT code, r²SCAN relaxation in a fixed cell, 3 runs (cell with vacuum, 5 steps): from 34 s (24 atoms, 45 k-points) to 59 s (40 atoms, 27 k-points) on 16 vCPUs (AMD EPYC), summing to 2.3 min.", "Our DFT code, r²SCAN single point, 6 runs: from 20 s (8 atoms, 1,736 k-points) to 56 s (40 atoms, 56 k-points, cell with vacuum) on 16 vCPUs (AMD EPYC), summing to 3.9 min.", "Together these used 2.8 vCPU-hours.", "These runs were for 3 cuts of its faces together."]}}